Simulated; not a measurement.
{"formula": "Y2Ti2O7", "space_group": "Fd-3m", "property": "an insulator's quasiparticle gap, as photoemission measures it", "method": {"name": "G₀W₀, starting from the crystal as relaxed in r²SCAN", "program": "dft", "settings": {"start": "PBE"}, "as_run": ["G₀W₀ from PBE, by the DFT code, on the structure that r²SCAN relaxed in the DFT code, with the screening's full dependence on frequency and without spin–orbit coupling or phonons."], "by_quantity": ["band gap, least direct gap: G₀W₀ from PBE"], "in_general": "One step of many-body perturbation theory corrects a starting functional's band edges for screened exchange and correlation. Excitons, phonons and spin–orbit coupling, which usually lower absorption edges, are left out. Started from r²SCAN it averaged 0.1 eV above 24 simple solids' measured gaps, and started from HSE06 0.3, scattering by 0.2. Those tests extrapolated the basis, where this calculation takes the DFT code's correction for it, and their errors needn't hold where compact d or f levels form a band edge. The DFT code calculates the quasiparticle levels. Our own scripts extrapolate them in k-points, apply the DFT code's correction for the incomplete basis, interpolate the corrections onto the crystal's denser bands, and for heavy atoms may estimate spin–orbit coupling from its effect in r²SCAN.", "caveats": ["One step of GW depends on its start. From PBE it usually leaves gaps too narrow, most with shallow filled d levels, or where it more than doubles PBE's gap."]}, "notes": ["G₀W₀ from PBE, by the DFT code, on the structure that r²SCAN relaxed in the DFT code, with the screening's full dependence on frequency and without spin–orbit coupling or phonons."], "caution": "Some of these results are doubtful; see the notes after them.", "structure": {"origin_choice": 2, "cell": {"a": 10.095}, "sites": [["Y", "16c", 0, 0, 0], ["Ti", "16d", 0.5, 0.5, 0.5], ["O", "8a", 0.125, 0.125, 0.125], ["O", "48f", 0.4204, 0.125, 0.125]], "relaxed_in": "r²SCAN", "starting_structure": "a measured one from the Crystallography Open Database"}, "values": {"band_gap_by_G₀W₀_from_PBE_in_eV": 4.6, "least_direct_gap_by_G₀W₀_from_PBE_in_eV": 4.63, "excess_of_the_least_direct_gap_over_the_band_gap_by_G₀W₀_from_PBE_in_eV": 0.03}, "notes_on_the_results": {"notes": ["Band gap by G₀W₀: 4.60 eV, indirect, from X to Γ. The least direct gap is 4.63 eV, at Γ. Other k-points, in another valley or along a flat band, lie so near an edge in energy that whether the gap is direct is too close to tell. Taken at face value, the valence band is 0.03 eV lower at Γ than at X.", "In PBE, G₀W₀'s two edge states lie 2.88 eV apart. The quasiparticles' weights Z are 0.73 at the top and 0.73 at the bottom.", "Convergence: 27 k-points, with the screening and the empty bands cut off at 100 eV, give an unconverged 4.69 eV between the final edge states. Extrapolating the mesh, from 8 and 27 points, changes that by +0.02 eV. The DFT code's own correction for the incomplete basis, taken from two further runs on that finer mesh, one without it and one with it and with the program's own choice of bands and screening cutoff, changes those states' separation by −0.12 eV. An edge lies between the mesh's points, where the correction is interpolated. The numerical error is about ±0.25 eV, mostly from the basis. That error's share from the basis isn't measured for this crystal, but is taken as 40% of the correction, and at least 0.25 eV.", "The compact d levels of Ti converge very slowly with the basis in GW, so where they form a band edge, the gap rests on the DFT code's correction for that basis, and may be off by a few tenths of an eV. But its accuracy isn't established for Ti, where the error may be larger. Spin–orbit coupling changes r²SCAN's gap by under 0.02 eV."], "on_the_method": {"caveats": ["The compact d levels of Ti converge very slowly with the basis in GW, so where they form a band edge, the gap rests on the DFT code's correction for that basis, and may be off by a few tenths of an eV. But its accuracy isn't established for Ti, where the error may be larger.", "An edge lies between the mesh's points, where the correction is interpolated. The numerical error is about ±0.25 eV, mostly from the basis. That error's share from the basis isn't measured for this crystal, but is taken as 40% of the correction, and at least 0.25 eV."], "uncertainty_of_the_calculation": {"band gap": "0.25 eV"}}}, "run_times": {"this_calculation": ["G₀W₀@PBE quasiparticle energies with their ground state, 2 runs (22 atoms, 672 bands, 100 eV screening cutoff): 2.9 min (2×2×2 k-mesh) and 9.9 min (3×3×3 k-mesh) on 4 vCPUs (Intel Xeon).", "G₀W₀@PBE quasiparticle energies without the basis correction, with their ground state (22 atoms, 3×3×3 k-mesh, 672 bands, 100 eV screening cutoff): 2.7 min on 4 vCPUs (Intel Xeon).", "G₀W₀@PBE quasiparticle energies with the basis correction, with their ground state (22 atoms, 3×3×3 k-mesh, 502 bands, 100 eV screening cutoff): 2.6 min on 4 vCPUs (Intel Xeon).", "r²SCAN single point with band energies (22 atoms, 4×4×4 k-mesh, bands at 3 k-points): 8 s on 4 vCPUs (AMD EPYC).", "r²SCAN+SOC single point with band energies (22 atoms, 4×4×4 k-mesh, with a search for the band edges over many further k-points): 62 s on 16 vCPUs (AMD EPYC).", "Together these used 89 vCPU-minutes."]}}